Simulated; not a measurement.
{"film": "amorphous Si₃N₄", "guest": "Cr", "method": "Plane-wave PAW DFT in our DFT code, at Γ, in fixed periodic cells with one added atom of the guest. Many starts were proposed by a learned potential, and r²SCAN found every structure here, with a cutoff of 330 eV, coarse grids and a held total spin. Energies are single points at those structures, with a free spin and the program's search for lower electronic states, in r²SCAN, r²SCAN+rVV10 and PBEsol at 570 eV, and in HSE06 and DD-PBE0 at 510 eV. (The cutoffs are smooth, and the program's warnings quote their upper ends, 10% higher.) Another method may prefer another site, spin or path than r²SCAN's. DD-PBE0 is PBE0 with 1/ε∞ of exact exchange, here 0.24. A full shell with a wide gap was tested for a magnetic state only in r²SCAN. There is no spin–orbit coupling, and no thermal or zero-point term. A cell's highest filled and lowest empty Kohn–Sham levels are given where they lie at the guest, shifted for its images, which can put them outside the gap.", "cells": "The film is modelled by 6 periodic cells, with no surface, which were chosen from 32 for a low energy, a wide gap and few dangling bonds. First learned NEP potentials quenched them from the melt at a median rate of about 20 K/ps and a chosen density, with springs against gas molecules, and the learned PET-MAD-S 1.6 annealed those. r²SCAN, in an earlier build of our DFT code, then aged each by keeping whichever of over 100 local disturbances lowered it, and r²SCAN+rVV10 relaxed it to zero stress. This record uses 4 of them.", "check_against_measurements": "We found no measured energy of solution or charge level to check these against. Ten ions' bonds in silica, two silicate glasses and As₂Se₃ were a mean of 3.7% from those in X-ray absorption, and mostly too long, which missed our mark of 3%. The measured ions have compensating charges nearby, which these lack, and six are in a glass of another composition.", "known_errors": "Cells scatter by a median 0.14 eV, and in 10 trials another seed's first search moved the stablest energy by a mean of 0.15 eV (each about 6% of a typical one), and at worst by 0.65 eV. In cells four times as large, 9 energies at charge +1 moved by a mean of 0.02 eV (about 1%), 16 at +2 by 0.10 eV (2%), and 10 at higher charges by 0.25 eV (5%), and at worst by 0.53 eV. About a tenth of charged sites have a potential that is centred away from the guest, and can be further off. VASP's r²SCAN, at the same structures, differed from 21 energies of solution by a mean of 0.04 eV (1.5%). A search twice as hard found a site over 0.1 eV lower for 16 of 81 charges, and ended that much higher for 3. Real films have rarer and deeper sites, and other defects, than a few small cells do, and their density may differ.", "film_alone": {"atoms_in_a_cell": {"N": 64, "Si": 48}, "density_g_per_cm3": 3.08, "r²SCAN_permittivity_at_Γ_as_a_median_of_three_cells": {"static": 8.44, "optical": 4.11}, "gap_at_Γ_eV": {"r²SCAN": 3.44, "r²SCAN+rVV10": 3.4, "PBEsol": 2.91, "HSE06": 4.31, "DD-PBE0": 4.98}, "flaws_summed_over_these_cells": {"N with 4 bonds": 14, "N with 2 bonds": 8, "Si with 5 bonds": 6}}, "definitions": "An energy of solution is that of moving one atom from its own crystal (antiferromagnetic bcc Cr, relaxed in each semilocal method on a dense mesh), or from the vacuum, to the lowest site found in a cell. Any electrons go to or from the middle of that method's gap. A real contact sets another Fermi level, and each eV higher adds the charge × 1 eV, so a negative energy needn't mean that the metal dissolves. A charge is the whole cell's, and needn't be the guest's oxidation state. Its images are corrected by Kumagai and Oba's scheme. Charges from 0 to +4 were tried. A learned potential relaxed over 100 starts in a cell, in its voids and its bonds, and at each charge r²SCAN relaxed the lowest few and some others. In cell 3 r²SCAN also started from low sites found there for La. The guest replaces no atom, so a slow reaction with the film could end lower. A charge has values only if r²SCAN leaves no loose electron, hole or spin in the film in at least half of the cells, though the film's own bonds may take up or give a pair of electrons. A level under 0 or over the gap lies in a band. Two of the film's atoms count as bonded up to 0.33 Å over their covalent radii's sum, unless both are Si, Ge, B or P and they share two or more N, O or C neighbours. A bond is listed as broken or made only if their distance also changes by over 0.5 Å, and a metal's contacts with metals, Si or Ge aren't listed.", "stablest_charge_at_mid-gap": {"r²SCAN": "0", "r²SCAN+rVV10": "0", "PBEsol": "0", "HSE06": "0", "DD-PBE0": "0"}, "its_mean_energy_of_solution_eV": {"from_its_crystal": {"r²SCAN": 0.43, "r²SCAN+rVV10": 0.32, "PBEsol": 1.12}, "from_the_free_atom": {"r²SCAN": -3.06, "r²SCAN+rVV10": -3.43, "PBEsol": -3.63, "HSE06": -2.77, "DD-PBE0": -2.79}}, "references'_moments_μB": {"the_free_atom": 6.0, "an_atom_of_its_crystal": {"r²SCAN": 2.4, "r²SCAN+rVV10": 2.4, "PBEsol": 0.0}}, "mean_charge_levels_over_the_valence_edge_eV": {"r²SCAN": {"+3/+2": 0.38, "+2/0": 1.4}, "r²SCAN+rVV10": {"+3/+2": 0.39, "+2/0": 1.39}, "PBEsol": {"+3/+2": 0.5, "+2/0": 1.2}, "HSE06": {"+3/+2": 0.73, "+2/0": 2.06}, "DD-PBE0": {"+3/+2": 1.08, "+2/0": 2.39}}, "methods_agree_on": {"the_stablest_charge": true, "the_sign_from_its_crystal": true, "the_sign_from_the_free_atom": true}, "by_charge": {"0": {"mean_from_its_crystal_eV": {"r²SCAN": 0.43, "r²SCAN+rVV10": 0.32, "PBEsol": 1.12}, "mean_from_the_free_atom_eV": {"r²SCAN": -3.06, "r²SCAN+rVV10": -3.43, "PBEsol": -3.63, "HSE06": -2.77, "DD-PBE0": -2.79}, "r²SCAN_lowest_sites": {"cell 1": {"film's_bonds_changed": {"broken": {"Si–N": 8}, "made": {"Si–N": 8, "Si–Si": 1}}, "neighbours_Å": "N 2.00, N 2.04, N 2.11, N 2.34", "guest's_Bader_charge_e": 1.34, "cell's_moment_μB": 4.0, "guest's_Hirshfeld_moment_μB": 3.61, "highest_filled_level": {"over_the_film's_valence_edge_eV": 0.7, "share_on_the_guest": 0.71}, "atoms_within_3.6_Å_of_the_guest_xyz": "N 1.90 -0.10 -0.63; N 0.43 1.97 0.29; N -2.00 0.20 0.62; N -0.80 -2.19 0.00; Si -2.17 -1.45 0.89; N -0.46 -0.83 -2.65; Si -0.95 -2.19 -1.75; Si 3.01 -0.46 0.54; Si 0.74 2.72 -1.39; Si -0.69 2.69 1.56; Si 2.40 0.45 -2.15; Si 2.24 2.34 0.67; N 1.18 1.61 -2.66; Si -3.14 1.31 0.10; N 0.27 -0.51 3.37; N 2.53 -1.65 1.73"}, "cell 2": {"from_its_crystal_eV": 0.76, "film's_bonds_changed": {"broken": {"Si–N": 2}, "made": {"Si–Si": 1}}, "neighbours_Å": "N 1.93, N 1.96, N 2.03, N 2.19", "guest's_Bader_charge_e": 1.31, "cell's_moment_μB": 4.0, "guest's_Hirshfeld_moment_μB": 3.41, "highest_filled_level": {"over_the_film's_valence_edge_eV": 1.15, "share_on_the_guest": 0.63}, "atoms_within_3.6_Å_of_the_guest_xyz": "N -1.64 -0.85 0.54; N 1.60 0.66 -0.91; N -1.11 0.51 -1.62; N 1.20 0.07 1.83; Si 1.34 2.22 -0.39; N 0.05 -2.63 -0.71; Si -1.67 -2.13 -0.51; N -0.26 2.90 -0.56; Si -1.46 2.15 -1.58; Si -2.60 -0.09 1.62; Si 0.03 -0.01 3.14; Si -1.23 -0.59 -2.83; Si 2.56 -1.02 1.56; Si 3.02 -0.17 -1.10; Si 1.15 -2.20 -2.06; N 1.69 2.78 1.26; N 0.30 -1.29 -3.23; N -1.66 -0.07 3.08; Si 1.78 1.70 2.51; N 2.31 -2.57 0.82"}, "cell 3": {"film's_bonds_changed": {"broken": {"Si–N": 1}, "made": {"Si–Si": 1}}, "neighbours_Å": "N 2.04, N 2.12, N 2.31, N 2.51", "guest's_Bader_charge_e": 1.31, "cell's_moment_μB": 4.0, "guest's_Hirshfeld_moment_μB": 3.67, "lowest_empty_level": {"over_the_film's_valence_edge_eV": 2.11, "share_on_the_guest": 0.66}, "atoms_within_3.6_Å_of_the_guest_xyz": "N -1.81 -0.93 -0.11; N -0.18 -0.19 -2.10; N -0.34 0.08 2.28; N 1.85 -1.15 1.23; Si 0.61 -1.40 2.29; Si -1.33 -2.51 -0.19; N -0.65 2.12 -2.01; Si -3.05 0.19 -0.21; Si -1.58 0.77 -2.55; Si 0.31 -1.80 -2.53; N -2.66 1.19 1.18; N -0.24 -2.83 1.38; Si 0.79 1.32 -2.81; Si -2.15 0.28 2.55; Si 0.62 1.57 2.92; N 1.89 -1.98 -2.06; N 2.23 1.75 -2.00; N -0.63 -2.97 -1.70"}, "cell 4": {"film's_bonds_changed": {"broken": {"Si–N": 7}, "made": {"Si–N": 7, "Si–Si": 1}}, "neighbours_Å": "N 1.98, N 2.02, N 2.04, N 2.24", "guest's_Bader_charge_e": 1.3, "cell's_moment_μB": 4.0, "guest's_Hirshfeld_moment_μB": 3.56, "highest_filled_level": {"over_the_film's_valence_edge_eV": 0.35, "share_on_the_guest": 0.69}, "atoms_within_3.6_Å_of_the_guest_xyz": "N -0.34 -1.87 -0.53; N 0.37 1.97 0.24; N -1.24 -0.51 1.54; N 1.12 0.50 -1.88; Si -1.20 -2.09 0.99; Si 1.62 1.95 -1.03; Si -0.42 0.59 -2.80; N -1.39 1.72 -1.87; N 0.87 0.83 2.70; Si 0.61 2.33 1.90; Si -0.59 -0.05 3.04; Si -0.56 2.94 -0.88; Si -1.18 -2.32 -2.02; Si 0.83 -3.16 -0.99; Si 2.33 -0.68 -2.51; N -0.87 -1.09 -3.21"}}}, "+1": {"mean_from_its_crystal_eV": {"r²SCAN+rVV10": 0.92, "PBEsol": 1.55}, "mean_from_the_free_atom_eV": {"r²SCAN": -2.43, "r²SCAN+rVV10": -2.83, "PBEsol": -3.19, "HSE06": -2.17, "DD-PBE0": -2.19}, "r²SCAN_lowest_sites": {"cell 1": {"from_its_crystal_eV": 1.59, "charge_correction_in_that_eV": 0.12, "film's_bonds_changed": {"broken": {"Si–N": 7}, "made": {"Si–N": 8}}, "neighbours_Å": "N 2.01, N 2.04, N 2.11, N 2.31", "guest's_Bader_charge_e": 1.34, "cell's_moment_μB": 5.0, "guest's_Hirshfeld_moment_μB": 3.62, "highest_filled_level": {"over_the_film's_valence_edge_eV": 0.39, "share_on_the_guest": 0.76}, "lowest_empty_level": {"over_the_film's_valence_edge_eV": 2.17, "share_on_the_guest": 0.02}, "atoms_within_3.6_Å_of_the_guest_xyz": "N 1.93 0.00 -0.56; N 0.39 1.99 0.26; N -2.00 0.24 0.65; N -0.78 -2.17 0.02; Si -2.15 -1.42 0.90; N -0.41 -0.81 -2.61; Si -0.92 -2.18 -1.73; Si 3.06 -0.44 0.57; Si -0.75 2.79 1.33; Si 0.75 2.75 -1.41; Si 2.18 2.28 0.69; Si 2.45 0.48 -2.11; N 1.23 1.61 -2.64; Si -3.14 1.32 0.08; N 0.40 -0.46 3.36; N 2.59 -1.66 1.75"}, "cell 2": {"from_its_crystal_eV": 1.14, "charge_correction_in_that_eV": 0.19, "film's_bonds_changed": {"broken": {"Si–N": 1}, "made": {"Si–N": 1}}, "neighbours_Å": "N 1.99, N 2.07, N 2.17, N 2.21, Si 2.29", "guest's_Bader_charge_e": 1.19, "cell's_moment_μB": 3.0, "guest's_Hirshfeld_moment_μB": 2.81, "highest_filled_level": {"over_the_film's_valence_edge_eV": 0.45, "share_on_the_guest": 0.34}, "lowest_empty_level": {"over_the_film's_valence_edge_eV": 3.02, "share_on_the_guest": 0.46}, "atoms_within_3.6_Å_of_the_guest_xyz": "N -0.27 -1.83 -0.72; N 0.64 1.96 0.18; N 1.48 -0.59 1.47; N -2.07 0.44 -0.63; Si -1.92 -0.84 0.93; Si 0.09 -1.46 -2.29; Si 0.45 -1.77 2.35; N -0.71 -0.03 -2.91; N 1.81 -1.32 -2.00; Si 1.50 2.27 -1.30; Si 1.74 1.16 2.20; Si -0.48 2.76 1.29; Si -2.07 0.86 -2.27; N -1.17 -1.27 2.76; Si -0.97 -3.13 0.02; N 0.19 1.90 2.71; N 1.61 1.21 -2.68; Si -3.15 1.28 0.42; N -2.17 2.54 0.98; N -2.48 -2.44 0.47; N -3.23 0.01 1.54; Si 3.06 -1.51 1.08"}, "cell 3": {"from_its_crystal_eV": 1.21, "charge_correction_in_that_eV": 0.22, "film's_bonds_changed": "none", "neighbours_Å": "N 2.12, N 2.17, N 2.43", "guest's_Bader_charge_e": 0.92, "cell's_moment_μB": 5.0, "guest's_Hirshfeld_moment_μB": 4.23, "highest_filled_level": {"over_the_film's_valence_edge_eV": 1.34, "share_on_the_guest": 0.74}, "atoms_within_3.6_Å_of_the_guest_xyz": "N 1.29 -0.96 1.38; N -0.77 0.08 -2.03; N -2.31 -0.77 0.00; Si 0.02 -1.19 2.42; N -0.92 0.27 2.61; Si 0.44 1.27 -2.47; Si -0.26 -1.59 -2.44; N 1.34 -1.75 -1.97; Si -1.86 -2.32 -0.09; N -0.78 -2.67 1.49; N 1.80 1.94 -1.83; N -1.17 -2.76 -1.62; Si -3.46 0.39 -0.17; N 3.09 1.65 0.29; Si 0.02 1.76 3.10; Si -2.04 1.01 -2.74"}, "cell 4": {"charge_correction_in_that_eV": 0.27, "film's_bonds_changed": {"broken": {"Si–N": 7}, "made": {"Si–N": 7, "Si–Si": 1}}, "neighbours_Å": "N 1.93, N 1.95, N 2.06, N 2.23, N 2.53", "guest's_Bader_charge_e": 1.56, "cell's_moment_μB": 3.0, "guest's_Hirshfeld_moment_μB": 2.89, "lowest_empty_level": {"over_the_film's_valence_edge_eV": 0.79, "share_on_the_guest": 0.61}, "atoms_within_3.6_Å_of_the_guest_xyz": "N -1.47 -0.53 1.13; N 0.14 1.93 -0.23; N -0.52 -1.77 -0.92; N 0.63 0.72 2.02; N 0.92 0.49 -2.31; Si -1.43 -2.13 0.55; Si -0.85 -0.07 2.65; Si 0.40 2.37 1.43; Si 1.42 1.95 -1.51; N -1.62 1.70 -2.30; Si -0.79 2.92 -1.35; Si -0.62 0.58 -3.22; N -0.40 -2.94 1.65; Si 0.63 -3.12 -1.41; Si -1.38 -2.27 -2.41"}}}, "+2": {"mean_from_its_crystal_eV": {"r²SCAN+rVV10": 0.93, "PBEsol": 1.62}, "mean_from_the_free_atom_eV": {"r²SCAN": -2.43, "r²SCAN+rVV10": -2.81, "PBEsol": -3.13, "HSE06": -2.58, "DD-PBE0": -2.59}, "r²SCAN_lowest_sites": {"cell 1": {"from_its_crystal_eV": 1.2, "charge_correction_in_that_eV": 0.66, "film's_bonds_changed": {"broken": {"Si–N": 6}, "made": {"Si–N": 7}}, "neighbours_Å": "N 1.94, N 2.05, N 2.25, N 2.28, N 2.54", "guest's_Bader_charge_e": 1.33, "cell's_moment_μB": 4.0, "guest's_Hirshfeld_moment_μB": 3.53, "highest_filled_level": {"over_the_film's_valence_edge_eV": -0.27, "share_on_the_guest": 0.73}, "lowest_empty_level": {"over_the_film's_valence_edge_eV": 2.24, "share_on_the_guest": 0.59}, "atoms_within_3.6_Å_of_the_guest_xyz": "N 1.90 -0.02 -0.41; N 0.32 1.97 0.45; N -0.85 -2.07 0.21; N -2.01 0.49 0.96; N -0.46 -0.74 -2.38; Si -1.09 1.98 1.48; Si -2.17 -1.32 1.13; Si -0.98 -2.14 -1.55; Si 2.99 -0.39 0.77; Si 0.68 2.80 -1.22; Si 2.41 0.54 -1.94; N 1.16 1.67 -2.44; Si 2.08 2.36 0.90; Si 0.90 -1.77 -2.91; N 2.53 -1.60 1.95"}, "cell 2": {"from_its_crystal_eV": 0.77, "charge_correction_in_that_eV": 0.44, "film's_bonds_changed": {"broken": {"Si–N": 3}, "made": {"Si–N": 3}}, "neighbours_Å": "N 1.97, N 1.98, N 2.15, N 2.38", "guest's_Bader_charge_e": 1.34, "cell's_moment_μB": 4.0, "guest's_Hirshfeld_moment_μB": 3.53, "highest_filled_level": {"over_the_film's_valence_edge_eV": 0.32, "share_on_the_guest": 0.7}, "lowest_empty_level": {"over_the_film's_valence_edge_eV": 2.39, "share_on_the_guest": 0.6}}, "cell 3": {"from_its_crystal_eV": 1.51, "charge_correction_in_that_eV": 0.86, "film's_bonds_changed": "none", "neighbours_Å": "N 2.03, N 2.18, N 2.24, N 2.29", "guest's_Bader_charge_e": 1.32, "cell's_moment_μB": 4.0, "guest's_Hirshfeld_moment_μB": 3.64, "highest_filled_level": {"over_the_film's_valence_edge_eV": -0.56, "share_on_the_guest": 0.63}, "lowest_empty_level": {"over_the_film's_valence_edge_eV": 1.17, "share_on_the_guest": 0.65}}, "cell 4": {"from_its_crystal_eV": 0.76, "charge_correction_in_that_eV": 0.73, "film's_bonds_changed": {"broken": {"Si–N": 1}, "made": {"Si–N": 1}}, "neighbours_Å": "N 1.99, N 2.01, N 2.02, N 2.30", "guest's_Bader_charge_e": 1.31, "cell's_moment_μB": 4.0, "guest's_Hirshfeld_moment_μB": 3.56, "highest_filled_level": {"over_the_film's_valence_edge_eV": -0.35, "share_on_the_guest": 0.73}}}}, "+3": {"mean_from_its_crystal_eV": {"r²SCAN": 2.39, "r²SCAN+rVV10": 2.25, "PBEsol": 2.57}, "mean_from_the_free_atom_eV": {"r²SCAN": -1.1, "r²SCAN+rVV10": -1.5, "PBEsol": -2.17, "HSE06": -1.15, "DD-PBE0": -1.18}, "r²SCAN_lowest_sites": {"cell 1": {"from_its_crystal_eV": 2.54, "charge_correction_in_that_eV": 1.47, "film's_bonds_changed": {"broken": {"Si–N": 6}, "made": {"Si–N": 7}}, "neighbours_Å": "N 1.99, N 2.02, N 2.08, N 2.08, N 2.15", "guest's_Bader_charge_e": 1.66, "cell's_moment_μB": 3.0, "guest's_Hirshfeld_moment_μB": 2.72, "highest_filled_level": {"over_the_film's_valence_edge_eV": -1.36, "share_on_the_guest": 0.19}, "lowest_empty_level": {"over_the_film's_valence_edge_eV": 0.41, "share_on_the_guest": 0.67}, "atoms_within_3.6_Å_of_the_guest_xyz": "N 1.85 -0.52 0.52; N -0.34 -1.38 -1.44; N 0.35 1.50 1.39; N 1.14 1.08 -1.36; N -1.47 0.95 -1.25; Si 0.77 2.39 -0.20; Si 2.52 -0.01 -0.98; Si -1.09 -0.18 -2.50; N -1.99 -0.02 1.93; Si -0.91 -2.75 -0.56; Si -1.07 1.44 2.41; N -0.83 -2.65 1.17; Si 1.03 -2.39 -1.92; N 2.40 -1.44 -1.87; Si 2.10 1.84 1.89; Si -2.10 -1.82 2.07; Si 2.93 -0.91 1.74; N 2.36 2.63 0.37; Si -3.10 0.73 -1.58; Si 1.13 1.29 -3.14"}, "cell 2": {"from_its_crystal_eV": 2.29, "charge_correction_in_that_eV": 1.27, "film's_bonds_changed": {"broken": {"Si–N": 3}, "made": {"Si–N": 3}}, "neighbours_Å": "N 1.91, N 1.93, N 2.11, N 2.24, N 2.32, Si 2.59", "guest's_Bader_charge_e": 1.62, "cell's_moment_μB": 3.0, "guest's_Hirshfeld_moment_μB": 2.77, "lowest_empty_level": {"over_the_film's_valence_edge_eV": 0.28, "share_on_the_guest": 0.64}}, "cell 3": {"from_its_crystal_eV": 3.03, "charge_correction_in_that_eV": 1.69, "film's_bonds_changed": {"broken": {"Si–N": 1}, "made": {"Si–N": 2}}, "neighbours_Å": "N 1.91, N 2.00, N 2.17, N 2.23, N 2.31, N 2.40", "guest's_Bader_charge_e": 1.63, "cell's_moment_μB": 3.0, "guest's_Hirshfeld_moment_μB": 2.76, "highest_filled_level": {"over_the_film's_valence_edge_eV": -1.45, "share_on_the_guest": 0.4}, "lowest_empty_level": {"over_the_film's_valence_edge_eV": 0.54, "share_on_the_guest": 0.6}}, "cell 4": {"from_its_crystal_eV": 1.72, "charge_correction_in_that_eV": 1.72, "film's_bonds_changed": {"broken": {"Si–N": 2}, "made": {"Si–N": 1}}, "neighbours_Å": "N 1.97, N 2.01, N 2.04, N 2.11, N 2.27, N 2.46", "guest's_Bader_charge_e": 1.65, "cell's_moment_μB": 3.0, "guest's_Hirshfeld_moment_μB": 2.73, "highest_filled_level": {"over_the_film's_valence_edge_eV": -1.54, "share_on_the_guest": 0.46}, "lowest_empty_level": {"over_the_film's_valence_edge_eV": 0.92, "share_on_the_guest": 0.65}, "atoms_within_3.6_Å_of_the_guest_xyz": "N 1.27 -1.20 0.91; N -1.23 -0.23 1.58; N 0.76 0.26 -1.88; N 0.71 1.98 0.03; N -0.78 -2.08 -0.43; N -1.77 1.26 -1.14; Si -2.06 -1.43 0.67; Si 0.93 -2.52 -0.08; Si -0.92 2.55 -0.40; Si 1.65 1.65 -1.52; Si 1.84 -0.89 2.41; Si -1.48 0.61 -2.75; Si 1.73 -0.95 -2.62; N 1.67 -2.38 -1.63; Si -1.00 0.18 3.20; N -3.26 -0.87 -0.39; N -1.71 2.91 1.01; N -1.33 -1.14 -3.09; Si -3.43 0.82 -0.41; Si -1.27 -2.64 -2.03"}}}}, "charges_with_no_value": {"+4": "In r²SCAN a hole lies in the film, or in a new bond between its anions, in most or all of the cells."}, "doubts": ["Some of these results are doubtful; see the notes after them."], "notes_on_the_results": {"doubts": ["No lower charge than the stablest was tried.", "At charge 0 in cell 1, the guest binds to or undoes a flaw of the cell's own (N with 2 bonds, N with 4 bonds, Si with 5 bonds), which may hold some of the charge, and may be rarer in a real film.", "At charge 0 in cell 1, the film ends 0.45 eV lower in r²SCAN once the guest is taken out again, and that gain isn't counted.", "At charge 0 in cell 2, the guest binds to or undoes a flaw of the cell's own (N with 2 bonds), which may hold some of the charge, and may be rarer in a real film.", "At charge 0 in cell 3, the guest binds to or undoes a flaw of the cell's own (N with 2 bonds, N with 4 bonds), which may hold some of the charge, and may be rarer in a real film.", "At charge 0 in cell 4, the guest binds to or undoes a flaw of the cell's own (N with 2 bonds, Si with 5 bonds), which may hold some of the charge, and may be rarer in a real film.", "At charge +1 in cell 1, the guest binds to or undoes a flaw of the cell's own (N with 2 bonds, N with 4 bonds, Si with 5 bonds), which may hold some of the charge, and may be rarer in a real film.", "At charge +1 in cell 1, the film ends 0.45 eV lower in r²SCAN once the guest is taken out again, and that gain isn't counted.", "At charge +1 in cell 2, the guest binds to or undoes a flaw of the cell's own (Si with 5 bonds), which may hold some of the charge, and may be rarer in a real film.", "At charge +1 in cell 3, the guest binds to or undoes a flaw of the cell's own (N with 2 bonds), which may hold some of the charge, and may be rarer in a real film.", "At charge +1 in cell 4, the guest binds to or undoes a flaw of the cell's own (N with 2 bonds, Si with 5 bonds), which may hold some of the charge, and may be rarer in a real film.", "At charge +1, the cells' sites rank quite differently in PBEsol than in r²SCAN, so the mean there is probably too high, and its levels unsure.", "At charge +2 in cell 1, the guest binds to or undoes a flaw of the cell's own (N with 2 bonds, N with 4 bonds, Si with 5 bonds), which may hold some of the charge, and may be rarer in a real film.", "At charge +2 in cell 1, the film ends 0.45 eV lower in r²SCAN once the guest is taken out again, and that gain isn't counted.", "At charge +2 in cell 2, the guest binds to or undoes a flaw of the cell's own (N with 2 bonds, N with 4 bonds), which may hold some of the charge, and may be rarer in a real film.", "At charge +2 in cell 3, the guest binds to or undoes a flaw of the cell's own (N with 2 bonds), which may hold some of the charge, and may be rarer in a real film.", "At charge +2 in cell 4, the guest binds to or undoes a flaw of the cell's own (N with 2 bonds), which may hold some of the charge, and may be rarer in a real film.", "At charge +3 in cell 1, the guest binds to or undoes a flaw of the cell's own (N with 2 bonds, N with 4 bonds, Si with 5 bonds), which may hold some of the charge, and may be rarer in a real film.", "At charge +3 in cell 1, the film ends 0.45 eV lower in r²SCAN once the guest is taken out again, and that gain isn't counted.", "At charge +3 in cell 2, the guest binds to or undoes a flaw of the cell's own (N with 2 bonds, N with 4 bonds), which may hold some of the charge, and may be rarer in a real film.", "At charge +3 in cell 3, the guest binds to or undoes a flaw of the cell's own (N with 2 bonds), which may hold some of the charge, and may be rarer in a real film.", "At charge +3 in cell 4, the guest binds to or undoes a flaw of the cell's own (N with 2 bonds, Si with 5 bonds), which may hold some of the charge, and may be rarer in a real film."]}, "run_times": ["the guest's starting places, by geometry alone, 4 runs: 25 to 29 s each on 4 vCPUs (Intel Xeon).", "relaxations with a learned potential, and not DFT, 40 runs (113 atoms): 6 to 31 s each on one shared H100.", "relaxations at each charge, in r²SCAN at the searches' cutoff, in our DFT code, 4 runs (113 atoms): 222 to 300 s each on one H100.", "relaxations at each charge, in r²SCAN at the searches' cutoff, in our DFT code, 7 runs (113 atoms): 236 to 1,701 s each on 4 vCPUs (AMD EPYC 9755).", "single points in r²SCAN, then r²SCAN+rVV10, then PBEsol, with the search for lower states, in our DFT code, 20 runs (112 to 113 atoms): 47 to 318 s each on 8 vCPUs (AMD EPYC, AMD EPYC 9755, Intel Xeon).", "single points in HSE06, then DD-PBE0, with the search for lower states, in our DFT code, 4 runs (112 atoms): 13 to 22 s each on one H200.", "relaxations of the film with the guest taken out, in r²SCAN at the searches' cutoff, in our DFT code, 4 runs (112 atoms): 179 to 314 s each on 4 vCPUs (AMD EPYC 9755).", "single points in r²SCAN, with the search for lower states, in our DFT code, 4 runs (112 atoms): 33 to 517 s each on 8 vCPUs (AMD EPYC 9755).", "single points in HSE06, then DD-PBE0, with the search for lower states, in our DFT code, 16 runs (113 atoms): 23 to 43 s each on one H100.", "the free atom in r²SCAN, in our DFT code (1 atoms): 26 s on 8 vCPUs (AMD EPYC).", "the free atom in r²SCAN+rVV10, in our DFT code (1 atoms): 35 s on 8 vCPUs (AMD EPYC).", "the free atom in PBEsol, in our DFT code (1 atoms): 19 s on 8 vCPUs (AMD EPYC).", "the free atom in HSE06, in our DFT code (1 atoms): 29 s on 8 vCPUs (AMD EPYC).", "the free atom in DD-PBE0, in our DFT code (1 atoms): 40 s on 8 vCPUs (AMD EPYC 9755).", "the guest's own crystal, relaxed in r²SCAN, in our DFT code (2 atoms): 11 s on 8 vCPUs (AMD EPYC).", "the guest's own crystal, relaxed in r²SCAN+rVV10, in our DFT code (2 atoms): 11 s on 8 vCPUs (AMD EPYC).", "the guest's own crystal, relaxed in PBEsol, in our DFT code (2 atoms): 16 s on 8 vCPUs (AMD EPYC)."]}